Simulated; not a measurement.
{"material": "ZnO with Mg on 33.3% of the cation sites, as a (0001) film at -1% biaxial strain", "series": ["ZnO with n Mg on cation sites, in a cell of 48 formula units, as a film at -1% strain: the number n changes", "ZnO with 16 Mg on cation sites, in a cell of 48 formula units, as a film: the strain changes"], "method": "Plane-wave PAW DFT in our DFT code, with static nuclei, in a neutral periodic cell of 48 formula units, Zn32Mg16O48. Structures were searched with the learned potential PET-MAD, which also proposed the steps, and relaxed on r²SCAN+rVV10's forces at the k-point (¼, ¼, ¼). Values in r²SCAN, PBEsol and LDA are each relaxed again in that functional, on its own lattice, and HSE06's are single points on the r²SCAN+rVV10 structures. Energies, gaps and charges are taken on four k-points that include Γ, after a search for lower electronic states, which also tries spin in the main method, and in the others if the gap is narrow. A gap is between the last filled and the first empty level there, a defect's included. The smooth cutoff is centred at 570 eV, or 510 eV in HSE06. The film is a bulk cell with no surfaces, whose plane is held at this strain from the same composition's stress-free wurtzite phase (positive is tensile). Its height is free. The cations are in one fixed quasi-random arrangement. Coordinations are Hoppe's effective ones, with their weighted bond lengths. The layered structure is the wurtzite's own cell, relaxed with each column's mean buckling held at zero, so it needn't be a minimum. Two cells' levels are lined up by the mean electrostatic potential at their O atoms. There is no vibrational, surface or interface energy.", "known_errors": ["The checks against measurements give mean differences, for r²SCAN+rVV10 unless another method is named. Our marks were set beforehand. A value's is in brackets, and changes between compositions or stresses have to be within 50% of their size, with 80% going the right way.", "The lattice constant a, against AlScN and GaScN films: 0.8% off on 13 values (mark 1%); the changes are 31% off; 9 of 9 go the right way. This met our marks.", "The ratio c/a, against AlScN, AlBN, GaScN and ZnMgO films: 0.9% off on 20 values (mark 1.5%); the changes are 33% off; 12 of 12 go the right way. This met our marks.", "The HSE06 gap, against AlScN, AlBN, AlYN and ZnMgO films: 12% off on 13 values (mark 10%); the changes are 39% off; 7 of 8 go the right way. This missed our marks.", "The dopant's share past which rock salt is lower than wurtzite, against where it first appears in films: 33% off on 4 values (mark 25%). This missed our marks. It's 49% against 35 to 40% in AlScN, 37% against 58% in ZnMgO, and 19% against 30% in AlCrN.", "Other dopants weren't checked, nor the effects of vacancies or strain.", "VASP's r²SCAN+rVV10 differs by 1% on 7 energies (of 339 meV per formula unit on average).", "In undoped crystals, on 33 energies (of 350 meV per formula unit on average), the differences from the RPA are 3% for r²SCAN+rVV10, 5% for r²SCAN, 9% for PBEsol, 6% for LDA and 4% for HSE06.", "A doped cell's stress-free phases are searched twice, the second time harder. So a lower form may remain.", "Another quasi-random arrangement of the dopants changed 36 energies between phases by 5% on average, and 27 meV per formula unit at most."], "energy_over_the_wurtzite_phase_meV_per_formula_unit": {"layered hexagonal (held flat)": {"r²SCAN+rVV10": 258.6, "r²SCAN": 261.8, "PBEsol": 253.3, "LDA": 270.1, "HSE06": 311.4, "methods_agree_on_the_sign": "yes"}}, "lowest_of_these": {"r²SCAN+rVV10": "wurtzite", "r²SCAN": "wurtzite", "PBEsol": "wurtzite", "LDA": "wurtzite", "HSE06": "wurtzite"}, "changes": {"from": "ZnO with Mg on 33.3% of the cation sites, as a (0001) film at 0% biaxial strain", "the layered hexagonal (held flat) phase's energy over the wurtzite phase's, in meV per formula unit": {"r²SCAN+rVV10": 57.5, "r²SCAN": 57.7, "PBEsol": 54.6, "LDA": 58.9, "HSE06": 74.3, "methods_agree_on_the_sign": "yes"}, "the wurtzite phase's gap, in eV": {"r²SCAN+rVV10": -0.01, "r²SCAN": -0.01, "PBEsol": -0.01, "LDA": -0.01, "HSE06": -0.01, "methods_agree_on_the_sign": "too close to tell"}, "the wurtzite phase's last filled and first empty levels, in eV": {"HSE06": [0.04, 0.04]}}, "phases": {"wurtzite": {"search": "PET-MAD relaxed 17 starts, of which 17 kept this phase, and r²SCAN+rVV10 refined 1.", "r²SCAN+rVV10": {"a_A": 3.206, "c_A": 5.214, "c_over_a": 1.626, "mean_u": 0.3778, "least_and_most_buckling_of_a_column_A": [0.63, 0.64], "volume_per_cation_site_A3": 23.21, "by_element": {"Zn": {"coordination": 4.0, "bond_A": 1.965, "bader_charge_e": 1.28}, "Mg": {"coordination": 4.0, "bond_A": 1.953, "bader_charge_e": 1.73}, "O": {"coordination": 4.0, "bond_A": 1.961, "bader_charge_e": -1.43}}, "mean_stress_in_the_plane_GPa": -2.2}, "r²SCAN": {"a_A": 3.215, "c_A": 5.228}, "PBEsol": {"a_A": 3.212, "c_A": 5.232}, "LDA": {"a_A": 3.173, "c_A": 5.172}, "gap_eV": {"r²SCAN+rVV10": 2.02, "r²SCAN": 2.06, "PBEsol": 1.47, "LDA": 1.58, "HSE06": 3.33}}, "layered hexagonal (held flat)": {"r²SCAN+rVV10": {"a_A": 3.206, "c_A": 4.649, "c_over_a": 1.45, "mean_u": 0.5, "least_and_most_buckling_of_a_column_A": [0.0, 0.0], "volume_per_cation_site_A3": 20.7, "by_element": {"Zn": {"coordination": 3.3, "bond_A": 1.895, "bader_charge_e": 1.29}, "Mg": {"coordination": 3.9, "bond_A": 1.926, "bader_charge_e": 1.74}, "O": {"coordination": 3.5, "bond_A": 1.905, "bader_charge_e": -1.44}}, "mean_stress_in_the_plane_GPa": -22.6}, "r²SCAN": {"a_A": 3.215, "c_A": 4.813}, "PBEsol": {"a_A": 3.212, "c_A": 4.841}, "LDA": {"a_A": 3.173, "c_A": 4.653}, "gap_eV": {"r²SCAN+rVV10": 2.44, "r²SCAN": 2.35, "PBEsol": 1.77, "LDA": 2.0, "HSE06": 3.77}, "last_filled_and_first_empty_levels'_shifts_from_the_wurtzite_phase_eV": {"HSE06": [0.06, 0.5]}}}, "r²SCAN+rVV10_structure_of_the_wurtzite_phase": {"cell_A": [[9.619, 0.0, 0.0], [0.0, 11.107, 0.0], [0.0, 0.0, 10.427]], "fractional_positions": {"Zn": "0.0001 0.0000 0.9980; 0.1691 0.2488 0.9995; 0.9999 0.1656 0.2485; 0.0001 0.0002 0.4989; 0.1656 0.2519 0.4998; 0.0000 0.1681 0.7492; 0.1695 0.4170 0.7509; 0.9989 0.6655 0.2491; 0.1659 0.9162 0.2511; 0.9995 0.4986 0.5006; 0.0009 0.6673 0.7515; 0.1666 0.9162 0.7504; 0.3336 0.1667 0.2522; 0.5009 0.4162 0.2513; 0.5011 0.2501 0.5016; 0.3358 0.5009 0.0024; 0.4990 0.7508 0.0003; 0.5009 0.9170 0.2502; 0.4994 0.7492 0.5002; 0.4991 0.9159 0.7511; 0.8321 0.2491 0.9994; 0.6666 0.1653 0.2503; 0.6668 0.9987 0.5007; 0.8330 0.2501 0.4999; 0.6663 0.1675 0.7506; 0.8333 0.4173 0.7512; 0.6644 0.5000 0.0008; 0.8333 0.9154 0.2497; 0.6687 0.5003 0.5005; 0.8323 0.7487 0.5006; 0.6668 0.6674 0.7507; 0.8344 0.9178 0.7501", "Mg": "0.1662 0.4162 0.2486; 0.0003 0.4995 0.9985; 0.1654 0.7502 0.0001; 0.1644 0.7502 0.4996; 0.3320 0.0007 0.0001; 0.4994 0.2516 0.9999; 0.3331 0.9999 0.4994; 0.3329 0.1658 0.7494; 0.5007 0.4177 0.7489; 0.3337 0.6682 0.2507; 0.3329 0.5000 0.4999; 0.3328 0.6662 0.7508; 0.6680 0.0001 0.9979; 0.8329 0.4162 0.2483; 0.8346 0.7501 0.9978; 0.6667 0.6677 0.2487", "O": "0.9998 0.9992 0.1876; 0.1671 0.2498 0.1888; 0.9998 0.1669 0.4379; 0.1673 0.4177 0.4368; 0.0006 0.0009 0.6882; 0.1677 0.2503 0.6889; 0.0003 0.1672 0.9383; 0.1678 0.4170 0.9405; 0.9997 0.4981 0.1868; 0.1669 0.7492 0.1885; 0.9993 0.6659 0.4388; 0.1672 0.9163 0.4398; 0.0010 0.4998 0.6901; 0.1675 0.7495 0.6881; 0.0003 0.6660 0.9403; 0.1674 0.9161 0.9395; 0.3331 0.0001 0.1887; 0.5000 0.2499 0.1881; 0.3334 0.1666 0.4411; 0.5001 0.4171 0.4410; 0.3332 0.0003 0.6878; 0.4988 0.2508 0.6910; 0.3354 0.1660 0.9375; 0.4996 0.4166 0.9370; 0.3331 0.5009 0.1919; 0.4999 0.7498 0.1897; 0.3309 0.6665 0.4392; 0.4993 0.9166 0.4393; 0.3351 0.5010 0.6879; 0.4991 0.7493 0.6896; 0.3318 0.6675 0.9390; 0.4995 0.9183 0.9402; 0.6672 0.9995 0.1863; 0.8330 0.2498 0.1887; 0.6665 0.1657 0.4391; 0.8335 0.4162 0.4365; 0.6664 0.0001 0.6899; 0.8329 0.2507 0.6886; 0.6647 0.1666 0.9397; 0.8331 0.4169 0.9402; 0.6671 0.5008 0.1900; 0.8327 0.7492 0.1861; 0.6660 0.6666 0.4369; 0.8334 0.9159 0.4386; 0.6671 0.5006 0.6892; 0.8338 0.7504 0.6896; 0.6669 0.6675 0.9401; 0.8331 0.9162 0.9387"}}, "run_times": ["one phase's search with PET-MAD, and its r²SCAN+rVV10 relaxations in our DFT code (96 atoms): 125 s on 4 vCPUs (AMD EPYC).", "one phase's search with PET-MAD, and its r²SCAN+rVV10 relaxations in our DFT code (96 atoms): 111 s on 8 vCPUs (AMD EPYC).", "one phase's r²SCAN+rVV10 relaxations in our DFT code as a clamped film, with starts and steps from PET-MAD (96 atoms): 88 s on 8 vCPUs (AMD EPYC).", "one route's r²SCAN+rVV10 relaxations and elastic bands in our DFT code, with starts and steps from PET-MAD (96 atoms): 1,298 s on 8 vCPUs (Intel Xeon).", "r²SCAN+rVV10 single points in our DFT code, with a search for lower electronic states and Bader charges (96 atoms): 168 s on 16 vCPUs (AMD EPYC 9R45).", "the phases, bands and saddle relaxed again in r²SCAN, in our DFT code, with steps from PET-MAD (96 atoms): 1,243 s on 8 vCPUs (Intel Xeon).", "r²SCAN single points in our DFT code, with a search for lower electronic states (96 atoms): 79 s on 16 vCPUs (AMD EPYC).", "the phases, bands and saddle relaxed again in PBEsol, in our DFT code, with steps from PET-MAD (96 atoms): 774 s on 8 vCPUs (Intel Xeon).", "PBEsol single points in our DFT code, with a search for lower electronic states (96 atoms): 80 s on 16 vCPUs (Intel Xeon).", "the phases, bands and saddle relaxed again in LDA, in our DFT code, with steps from PET-MAD (96 atoms): 644 s on 8 vCPUs (AMD EPYC 9755).", "LDA single points in our DFT code, with a search for lower electronic states (96 atoms): 131 s on 16 vCPUs (Intel Xeon).", "HSE06 single points in our DFT code, with a search for lower electronic states (96 atoms): 29 s on one H100."]}